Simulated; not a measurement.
{"formula": "Sc2Ni3Ru", "space_group": "P6_3/mmc", "property": "electric field gradients and quadrupole couplings", "method": {"name": "r²SCAN", "program": "our DFT code", "known_error": "In our tests on 74 crystals, none a known magnet or with a U, 83 quadrupole couplings lay typically 10% from the measured ones, but small ones can be far off, and in four salts with nearly degenerate d orbitals Fe's Mössbauer splittings were mostly 1.6 to 3 times too large."}, "notes": ["The gradients are for atoms at rest. Vzz is the tensor's principal value of largest size. A coupling is the size of eQVzz/h, for the isotope's tabulated quadrupole moment Q (Stone, IAEA, INDC(NDS)-0833, 2021).", "The gradient at Ni is less sure than the known error says. In our repeats of gradients over 0.3 × 10²¹ V/m² that passed our other checks, our DFT code's and VASP's sizes differed by over a quarter at 17 of 48 sites of Ni and 12 of 44 of Ir, against 4% of all others.", "The gradients are those of the magnetic state, whose order, uneven filling of the orbitals or slight distortion can give a site a gradient or an asymmetry that the structure's symmetry forbids. Where it makes a site's atoms differ, the largest is given. An NQR line leaves out the hyperfine field of that order, which would split it."], "caution": "Some of these results are doubtful; see the notes after them.", "structure": {"cell": {"a": 4.837, "c": 8.34}, "sites": [["Sc", "4f", "1/3", "2/3", 0.0674], ["Ni", "6h", 0.8312, 0.6624, 0.25], ["Ru", "2a", 0, 0, 0]], "relaxed_in": "r²SCAN", "starting_structure": "a calculated one from the Alexandria database"}, "values": {"sites": {"Sc": {"Vzz_1e21_V_per_m2": 0.85, "asymmetry": 0.0, "Vzz_axis": "along c (towards a neighbouring Sc)", "isotope": "45Sc", "quadrupole_coupling_size_MHz": 4.5, "highest_NQR_line_MHz": 0.964}, "Ni": {"Vzz_1e21_V_per_m2": -1.9, "asymmetry": 0.01, "isotope": "61Ni", "quadrupole_coupling_size_MHz": 7.45, "highest_NQR_line_MHz": 3.73}, "Ru": {"Vzz_1e21_V_per_m2": -2.23, "asymmetry": 0.0, "isotope": "101Ru", "quadrupole_coupling_size_MHz": 24.8, "highest_NQR_line_MHz": 7.43}}}, "ground_state": {"method": "r²SCAN", "program": "our DFT code", "energy_above_hull_meV_per_atom": 5, "magnetic_order": "ferromagnetic", "kind_of_order_is_decided_in_this_method": false}, "notes_on_the_results": {"notes": ["At Ni and Ru, a coarser mesh of k-points may change the gradient by up to a quarter, or by 0.04 × 10²¹ V/m² where it is small.", "The remaining notes are on the crystal's structure and ground state.", "The magnetic order is undecided, since the lowest states are too close to rank with confidence. DFT often gives a metal weak moments that the real one lacks, so this one's may not be real."]}, "run_times": {"this_property": ["Our DFT code, r²SCAN single point with electric field gradients, 2 runs (12 atoms, spin-polarised): 33 s (600 k-points) and 65 s (1,352 k-points) on 16 vCPUs (AMD EPYC)."]}}